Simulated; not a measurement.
{"formula": "AgCuPuO5", "space_group": "C2/c", "property": "magnetic ground state among collinear orders", "method": {"name": "r²SCAN+U (U = 3 eV on Cu)", "program": "dft", "known_error": "It can choose the wrong order, or give one to a crystal that really has none, and on three antiferromagnets of divalent Cu in our tests, r²SCAN with a U made the strongest coupling 1.3 to 1.9 times the measured one."}, "notes": ["The moments are spins alone, and a site's is that within a sphere whose radius is about 0.4 of its atom's shortest bond.", "A label such as O1 counts that element's sites, in the structure's order.", "The values with spin–orbit coupling rest on a further run, with no atom moved and the spins started along c. All the others leave it out. A small change in an actinide's spin doesn't show that the coupling matters little.", "A partly filled 5f shell has several states in r²SCAN, and a calculation can end in one that is up to 0.1 eV per atom above the lowest, with another gap and another ranking of the magnetic orders.", "The moments on plutonium are the spins alone, without the orbital moment, which opposes the spin and is usually as large or larger. The real moments on plutonium, and their order, may be quite different, or they may vanish.", "r²SCAN puts the filled 5f levels of plutonium too high and the empty ones too low, so the real gap may be much wider than r²SCAN's, as it was by 1.5 to 2 eV in our tests of three dioxides.", "Where Cu is beyond divalent, the gap and the moments can be false: r²SCAN with a U gave both to LaCuO₃, whose films are paramagnetic metals (Wang et al., arXiv:2504.07369, 2025)."], "caution": "Some of these results are doubtful; see the notes after them.", "values": {"magnetic_order": "antiferromagnetic", "kind_of_order_is_decided_in_this_method": true, "net_moment_μB_per_formula_unit": 0.0, "site_moments_μB": {"Ag": [0.03, -0.03], "Cu": [0.62, -0.62], "Pu": [1.2, -1.2], "O1": [0.1, -0.1], "O2": [0.04, -0.04], "O3": [0.15, -0.15]}, "with_spin_orbit": {"sizes_of_spin_moments_μB": {"Cu": 0.61, "Pu": 1.08, "O": {"from": 0.03, "to": 0.13}}}, "without_it_on_the_same_k_points": {"sizes_of_spin_moments_μB": {"Cu": 0.62, "Pu": 1.2, "O": {"from": 0.04, "to": 0.15}}}, "list_of_orders": [{"order": "the ground state's order (spins opposed in all of the Cu–Pu pairs at 3.42 Å, all of the Cu–Cu pairs at 3.54 Å, none of the Cu–Pu pairs at 3.71 Å and none of the Pu–Pu pairs at 3.85 Å)", "energy_meV_per_magnetic_atom": -9.9}, {"order": "spins opposed in half of the Cu–Pu pairs at 3.42 Å, half of the Cu–Cu pairs at 3.54 Å, none of the Cu–Pu pairs at 3.71 Å and all of the Pu–Pu pairs at 3.85 Å", "energy_meV_per_magnetic_atom": -4.9}, {"order": "spins opposed in half of the Cu–Pu pairs at 3.42 Å, all of the Cu–Cu pairs at 3.54 Å, half of the Cu–Pu pairs at 3.71 Å and all of the Pu–Pu pairs at 3.85 Å", "energy_meV_per_magnetic_atom": -1.0}, {"order": "parallel spins", "energy_meV_per_magnetic_atom": 0}, {"order": "spins opposed in none of the Cu–Pu pairs at 3.42 Å, all of the Cu–Cu pairs at 3.54 Å, all of the Cu–Pu pairs at 3.71 Å and none of the Pu–Pu pairs at 3.85 Å", "energy_meV_per_magnetic_atom": 0.0}, {"order": "Cu opposed to Pu (spins opposed in all of the Cu–Pu pairs at 3.42 Å, none of the Cu–Cu pairs at 3.54 Å, all of the Cu–Pu pairs at 3.71 Å and none of the Pu–Pu pairs at 3.85 Å)", "energy_meV_per_magnetic_atom": 11.5}]}, "structure": {"cell": {"a": 7.212, "b": 10.045, "c": 6.968, "beta": 114.17}, "sites": [["Ag", "4e", 0, 0.0689, 0.25], ["Cu", "4e", 0, 0.4705, 0.25], ["Pu", "4c", 0.25, 0.25, 0], ["O", "4e", 0, 0.8394, 0.25], ["O", "8f", 0.0786, 0.3309, 0.1062], ["O", "8f", 0.2294, 0.4145, 0.8174]], "relaxed_in": "r²SCAN+U (U = 3 eV on Cu)", "starting_structure": "a calculated one from the Alexandria database"}, "ground_state": {"method": "r²SCAN+U", "program": "dft", "energy_above_hull_meV_per_atom": 124}, "notes_on_the_results": {"notes": ["By their coarse meshes of k-points, the list's energies can be several meV off.", "Spins are opposed in all of the Cu–Pu pairs at 3.41 Å and in all of the Cu–Cu pairs at 3.53 Å. The spins form alternating (101) layers, 1.9 Å apart. The pairs that O bridges at over 140° are Cu–O–Pu at 3.71 Å (154°), all parallel.", "This is the lowest state found from 17 collinear starts. The list's distances and energies, per Cu or Pu atom, are from rougher runs with fewer k-points, on the structure relaxed from parallel spins. With the two compared states relaxed and with the full k-points, this state lies 11.3 meV per Cu or Pu atom below parallel spins. The list leaves out further states, from −0.9 up. In the list, the state at +11.5 is a metal.", "The electrons with a U may settle in several states, and this is the lowest that a search found in this cell.", "The ground state's band edges weren't searched for again with spin–orbit coupling, so its gap with that may be too wide."]}}